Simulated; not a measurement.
{"formula": "Hf6CoBi2", "space_group": "P-62m", "property": "orbital make-up of the electronic states", "method": {"name": "r²SCAN, with Löwdin's projections of the states", "program": "our DFT code", "known_error": "In our tests on 61 crystals, our DFT code and VASP agreed within 0.05 eV on a centre and 1 point on a share nine times in ten, but another choice of orbitals often changes a share by 10 to 60% of itself, and typically moves a centre by 0.1 eV, or by 0.3 for an early metal's d and 0.7 for a metal's p."}, "notes": ["Our DFT code projects the states on free atoms' orbitals, made orthogonal by Löwdin's method, and our own script averages over energy, so counts and shares are approximate.", "A shell's centre is the mean energy of the middle 80% of its filled states, over all its element's atoms, and its marks are the means around their 10% and 90% points. Its count includes its share of the bonds, so a formally empty shell has one too.", "Energies are from the Fermi level, and states are counted down to −12 eV, or −17 for Hf 5d, Bi 6s and Bi 6p. A shell may have gaps between its marks, so its centre is a mean and needn't be a level. Weight in a distant band can pull a mark far out, and the centre too.", "Densities of states are of both spins, and are converged to about 5%, except beside narrow peaks and in dips. Those at the Fermi level are averaged over about 0.1 eV, so beside a steep edge they take in its tail.", "The rest of the states lies in shells that aren't named, such as most elements' outer s, or in no orbital, as between the atoms. Most metals' empty p shells aren't projected on, so their neighbours' counts and shares take in part of that weight.", "These states are calculated without spin–orbit coupling, which would split Bi 6p and Hf 5d."], "values": {"filled_shells": {"Hf 5d": {"electrons_per_atom": 3.1, "centre_eV": -1.91, "lower_mark_eV": -4.9, "upper_mark_eV": -0.4}, "Co 3d": {"electrons_per_atom": 7.8, "centre_eV": -2.04, "lower_mark_eV": -2.8, "upper_mark_eV": -0.6}, "Bi 6s": {"electrons_per_atom": 1.5, "centre_eV": -12.09, "lower_mark_eV": -12.8, "upper_mark_eV": -9.1}, "Bi 6p": {"electrons_per_atom": 3.6, "centre_eV": -3.87, "lower_mark_eV": -5.8, "upper_mark_eV": -1.6}}, "states_at_the_fermi_level_per_eV_per_atom": 0.55, "mean_states_per_eV_per_atom_in_ranges_from_the_fermi_level": {"−1.5 to 0 eV": 0.9, "−0.3 to 0 eV": 0.61, "0 to 0.3 eV": 0.55, "0 to 1.5 eV": 0.71}, "shares_at_the_fermi_level_percent": {"Hf 5d": 76, "Co 3d": 15, "Bi 6p": 2, "the rest": 7}, "states_at_the_fermi_level_per_eV_per_atom_of_its_element": {"Hf 5d": 0.63, "Co 3d": 0.73, "Bi 6s": 0.004, "Bi 6p": 0.043}}, "structure": {"cell": {"a": 7.805, "c": 3.621}, "sites": [["Hf", "3f", 0.3886, 0, 0], ["Hf", "3g", 0.7661, 0, 0.5], ["Co", "1a", 0, 0, 0], ["Bi", "2d", "1/3", "2/3", 0.5]], "relaxed_in": "r²SCAN", "starting_structure": "a calculated one from the Materials Project"}, "ground_state": {"method": "r²SCAN", "program": "our DFT code", "energy_above_hull_meV_per_atom": 0, "magnetic_order": "none"}, "notes_on_the_results": {"notes": ["Within 1.5 eV of the Fermi level the density of states, per eV and atom and averaged over about 0.1 eV, is highest (1.42) at −0.50 eV. It stays above half of that from −0.93 to −0.28 eV. Within 1.5 eV of the Fermi level it is lowest (0.55) at +0.25 eV."]}, "run_times": {"this_property": ["Our DFT code, r²SCAN single point with density of states (9 atoms, 360 k-points, 1,800-point k-mesh for the density of states): 43 s on 16 vCPUs (AMD EPYC)."]}}